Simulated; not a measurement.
{"material": "amorphous SiO₂/largely crystalline HfO₂ with an oxide layer of 75% V and 25% Ge", "family": "dipole layers between amorphous silica and largely crystalline hafnia", "design": {"dopant": "Ge", "codopant": "V", "share": 75}, "added_cations_1e14_per_cm2": {"Ge": 1.81, "V": 5.44}, "method": "Learned potentials made this structure. NEP89 quenched the two films, and PET-MAD relaxed them, and then, with every mass set to 25 u, melted the middle of the stack at 5000 K, held it at 3200 K for 4.5 ps, cooled it to 1400 K in 9 ps and then to 100 K, and relaxed it. r²SCAN at 500 eV (PAW, Γ point, dipole correction) then relaxed it for up to 12 steps, towards 0.12 eV/Å. Atoms tagged 0 stayed where the potentials put them, and those tagged 2 moved as one body. The undoped stacks' and crystalline oxides' values were calculated beforehand in the DFT code, with the same PAW files. A threshold shift is the vacuum step of a blank, which is the same stack with a layer of HfO₂, less this stack's.", "check_against_measurements": "This method missed its check: for six elements, differences between mean shifts were 0.32 V off, where 0.25 was allowed and predicting no change gives 0.44. That supports a large change's direction, and not its size. The other quantities are unchecked. No measured shift was compared for Ge. No measured shift was compared for V.", "limits": "There is no silicon channel, gate metal or fixed charge, and the layer was put at the interface by hand. The potentials have no explicit long-range electrostatics. PET-MAD's energies favour large dipoles more than r²SCAN's do, so it probably exaggerates differences between layers. The slab's free faces can set its gap. The melt's height is fixed by an assumed volume for each oxide, which the added thickness mostly repeats.", "note": "This is one small glass. Its step scatters from glass to glass by 0.6 to 1.2 V, depending on the layer, so only the mean of many is a prediction. A state's shares are as the DFT code divides it among the atoms, and another division would give other shares.", "zero_of_the_shifts": "The blank only adds HfO₂ to HfO₂, which should shift nothing, yet its vacuum step lies 0.26 ± 0.05 V from that of the stack with no layer, for an unknown cause. So the zero of these shifts is unsure by about that much, and those from the blank were mostly more negative than the measured ones.", "threshold_shift_of_all_cells_V": {"mean": -0.283, "standard_error": 0.065, "cells": 126, "mean_from_the_stack_with_no_layer": -0.012}, "r2SCAN": {"vacuum_step_hafnia_less_silica_eV": -0.401, "slab_gap_eV": 1.797, "highest_filled_state_shares": {"O": 0.95, "Si": 0.0, "Hf": 0.04, "Ge": 0.0, "V": 0.01}, "lowest_empty_state_shares": {"O": 0.28, "Si": 0.01, "Hf": 0.0, "Ge": 0.01, "V": 0.69}, "threshold_shift_V": -0.889, "largest_force_left_eV_per_angstrom": 0.104, "dopants": {"Ge": {"effective_coordination_number": 4.41, "oxygen_bond_angstrom": 1.778, "share_of_its_oxygens_on_Si": 0.25, "share_of_its_oxygens_on_Hf": 0.38}, "V": {"effective_coordination_number": 4.07, "oxygen_bond_angstrom": 1.739, "share_of_its_oxygens_on_Si": 0.08, "share_of_its_oxygens_on_Hf": 0.68}}, "Si_O_Si_bridges": 46, "oxygens_on_one_Si": 4, "O_O_bonds": 0}, "structure_from_the_learned_potentials": {"cell_angstrom": [10.5, 10.5, 30.0], "elements": "O Si O Si O O O Si Si Si Si O O O O O O O Si O O O O O O O O Si Si O O O Si Si Si Si O O O O O Si O Si Si O O Si O O O Si Si Si O O Si O O O O O O O O O O Si Si O O Si O O O Hf Hf O O O O Hf Hf O O Hf O O O Hf Hf O Hf O O O O O O Hf Hf Hf O Hf Hf O O O O O O O O O Hf Hf Hf O O O O Hf Hf O O O Hf O O Hf O Hf Hf O Hf O O O O Hf O O O O Ge O O O V O V O O O O O O O O O V O O V O O O V O V Ge", "tags": "000111001000100001110011001000101100001100001110000111111100111110111110122111221122221221111121112222111211111111122221222222111121212122122222111111111111111111111111111", "positions_angstrom": [[5.39, 8.342, 5.852], [2.246, 3.444, 5.935], [2.34, 6.485, 7.919], [1.992, 8.81, 11.548], [9.039, 5.381, 10.631], [5.652, 9.317, 12.926], [1.194, 2.421, 5.218], [0.856, 8.887, 6.434], [7.692, 4.662, 10.085], [4.861, 2.137, 6.55], [2.404, 6.354, 6.29], [0.125, 1.775, 7.543], [8.395, 8.744, 12.8], [1.341, 10.381, 5.996], [5.27, 7.155, 8.167], [6.27, 3.005, 6.562], [5.158, 4.375, 8.41], [3.061, 3.911, 9.746], [2.583, 1.207, 10.89], [5.422, 6.818, 12.595], [3.773, 2.955, 5.643], [7.704, 4.504, 8.446], [10.115, 0.16, 13.09], [3.822, 4.98, 11.912], [3.962, 6.274, 5.922], [1.108, 8.76, 8.031], [2.386, 8.091, 10.152], [6.443, 4.4, 7.415], [5.823, 9.786, 6.465], [7.312, 9.922, 5.876], [6.868, 0.387, 10.059], [1.628, 7.661, 5.695], [5.411, 5.344, 11.951], [7.055, 2.993, 12.322], [0.986, 2.712, 8.523], [5.941, 8.342, 9.023], [6.418, 5.698, 6.423], [5.719, 9.681, 8.094], [1.829, 10.411, 11.444], [6.097, 10.058, 18.108], [4.353, 1.982, 8.101], [0.433, 1.247, 6.039], [5.031, 0.62, 5.992], [8.786, 10.09, 6.429], [9.742, 9.438, 12.12], [5.161, 8.389, 10.46], [0.493, 8.374, 12.024], [1.553, 7.498, 8.933], [9.752, 8.802, 6.166], [9.444, 0.815, 5.577], [1.853, 4.984, 5.6], [2.64, 4.069, 11.306], [0.078, 5.172, 10.19], [4.836, 8.219, 12.04], [9.288, 9.924, 10.628], [2.602, 2.532, 11.87], [5.66, 1.197, 10.795], [5.352, 2.715, 10.288], [0.121, 3.906, 9.17], [8.699, 10.322, 8.044], [7.524, 8.399, 9.365], [6.345, 5.452, 10.6], [6.116, 4.206, 12.842], [0.359, 6.598, 9.504], [1.732, 1.683, 9.578], [2.088, 3.343, 7.534], [1.2, 4.834, 11.347], [8.113, 9.934, 9.511], [4.373, 3.227, 9.123], [7.763, 3.248, 10.891], [4.133, 0.607, 10.734], [5.295, 6.881, 6.565], [1.29, 7.87, 17.061], [7.831, 0.539, 24.778], [7.503, 9.289, 22.965], [4.805, 2.482, 20.704], [7.458, 5.567, 20.249], [0.551, 9.308, 19.376], [10.272, 0.544, 24.727], [4.974, 9.296, 22.769], [5.596, 2.204, 18.711], [6.666, 3.633, 17.684], [1.14, 4.039, 23.254], [2.58, 4.038, 24.78], [5.021, 7.544, 24.727], [8.977, 5.789, 24.354], [6.3, 4.056, 21.125], [7.831, 4.039, 24.782], [2.254, 2.289, 22.966], [9.888, 2.364, 20.684], [9.634, 1.748, 17.339], [4.125, 0.854, 16.023], [7.632, 8.748, 17.438], [7.238, 0.415, 14.432], [2.581, 0.538, 24.78], [7.783, 5.02, 18.359], [0.34, 2.018, 18.944], [1.016, 0.905, 21.148], [7.503, 2.291, 22.966], [3.725, 5.789, 24.355], [3.726, 9.288, 24.353], [6.39, 4.041, 23.255], [9.08, 4.353, 20.669], [7.38, 0.528, 19.502], [4.361, 0.496, 18.056], [2.253, 9.289, 22.965], [6.238, 0.856, 21.051], [6.207, 6.974, 21.028], [3.591, 1.055, 19.974], [0.87, 4.135, 21.138], [3.477, 6.765, 17.768], [9.002, 0.471, 20.754], [8.302, 2.282, 18.949], [3.618, 4.024, 20.758], [1.704, 0.558, 19.331], [1.14, 0.539, 23.254], [8.977, 2.29, 24.355], [10.272, 4.045, 24.724], [10.226, 2.296, 22.77], [10.2, 3.612, 16.673], [7.832, 7.539, 24.779], [1.141, 7.54, 23.252], [8.976, 9.289, 24.354], [2.581, 7.538, 24.778], [10.225, 9.298, 22.768], [10.224, 5.798, 22.768], [1.979, 7.762, 19.076], [0.784, 7.469, 21.145], [9.721, 1.449, 15.202], [4.43, 5.844, 20.833], [2.253, 5.788, 22.965], [9.646, 8.872, 20.727], [6.39, 7.539, 23.254], [0.835, 0.545, 16.634], [6.39, 0.539, 23.253], [2.984, 9.559, 18.495], [7.503, 5.788, 22.968], [10.272, 7.544, 24.724], [5.395, 5.317, 19.077], [3.726, 2.288, 24.356], [4.976, 2.295, 22.771], [5.021, 4.043, 24.726], [5.022, 0.541, 24.726], [4.974, 5.798, 22.77], [8.11, 1.874, 14.759], [9.158, 7.456, 17.01], [6.107, 7.382, 17.417], [1.975, 4.7, 17.394], [7.124, 9.311, 13.863], [3.274, 8.401, 12.448], [1.113, 4.363, 16.129], [3.294, 7.326, 20.426], [8.04, 8.995, 19.428], [5.379, 4.746, 16.564], [7.121, 8.462, 15.261], [2.011, 0.464, 14.502], [8.978, 6.883, 20.612], [10.38, 8.85, 14.977], [0.538, 5.925, 15.354], [8.572, 0.044, 17.36], [4.995, 6.137, 17.571], [0.673, 6.006, 19.217], [2.148, 3.039, 15.35], [2.499, 1.438, 15.964], [8.227, 2.923, 13.427], [7.653, 2.564, 16.288], [2.631, 1.709, 17.733], [0.072, 7.484, 16.064], [6.249, 1.578, 12.269], [0.012, 5.646, 20.712], [0.328, 0.063, 14.771]]}, "structure_after_r2SCAN": {"cell_angstrom": [10.5, 10.5, 30.0], "elements": "O Si O Si O O O Si Si Si Si O O O O O O O Si O O O O O O O O Si Si O O O Si Si Si Si O O O O O Si O Si Si O O Si O O O Si Si Si O O Si O O O O O O O O O O Si Si O O Si O O O Hf Hf O O O O Hf Hf O O Hf O O O Hf Hf O Hf O O O O O O Hf Hf Hf O Hf Hf O O O O O O O O O Hf Hf Hf O O O O Hf Hf O O O Hf O O Hf O Hf Hf O Hf O O O O Hf O O O O Ge O O O V O V O O O O O O O O O V O O V O O O V O V Ge", "tags": "000111001000100001110011001000101100001100001110000111111100111110111110122111221122221221111121112222111211111111122221222222111121212122122222111111111111111111111111111", "positions_angstrom": [[5.39, 8.342, 5.852], [2.246, 3.444, 5.935], [2.34, 6.485, 7.919], [2.078, 8.768, 11.522], [9.056, 5.373, 10.627], [5.774, 9.223, 13.001], [1.194, 2.421, 5.218], [0.856, 8.887, 6.434], [7.721, 4.613, 10.105], [4.861, 2.137, 6.55], [2.404, 6.354, 6.29], [0.125, 1.775, 7.543], [8.53, 8.644, 12.877], [1.341, 10.381, 5.996], [5.27, 7.155, 8.167], [6.27, 3.005, 6.562], [5.158, 4.375, 8.41], [3.106, 3.857, 9.78], [2.598, 1.199, 10.888], [5.464, 6.751, 12.61], [3.773, 2.955, 5.643], [7.704, 4.504, 8.446], [10.32, 0.001, 13.155], [3.883, 4.879, 11.961], [3.962, 6.274, 5.922], [1.108, 8.76, 8.031], [2.456, 8.068, 10.112], [6.443, 4.4, 7.415], [5.823, 9.786, 6.465], [7.312, 9.922, 5.876], [6.91, 0.372, 10.074], [1.628, 7.661, 5.695], [5.466, 5.269, 11.992], [7.169, 2.941, 12.409], [0.986, 2.712, 8.523], [5.941, 8.342, 9.023], [6.418, 5.698, 6.423], [5.719, 9.681, 8.094], [1.895, 10.365, 11.407], [6.521, 9.754, 18.266], [4.353, 1.982, 8.101], [0.433, 1.247, 6.039], [5.031, 0.62, 5.992], [8.786, 10.09, 6.429], [9.84, 9.349, 12.147], [5.222, 8.385, 10.492], [0.581, 8.288, 11.955], [1.553, 7.498, 8.933], [9.752, 8.802, 6.166], [9.444, 0.815, 5.577], [1.853, 4.984, 5.6], [2.665, 4.035, 11.332], [0.098, 5.169, 10.198], [4.925, 8.179, 12.08], [9.306, 9.873, 10.678], [2.564, 2.502, 11.891], [5.721, 1.206, 10.817], [5.463, 2.711, 10.258], [0.121, 3.906, 9.17], [8.699, 10.322, 8.044], [7.535, 8.39, 9.337], [6.366, 5.377, 10.62], [6.225, 4.168, 12.891], [0.367, 6.599, 9.512], [1.724, 1.679, 9.582], [2.088, 3.343, 7.534], [1.24, 4.832, 11.334], [8.149, 9.91, 9.532], [4.423, 3.206, 9.141], [7.856, 3.223, 10.96], [4.173, 0.663, 10.741], [5.295, 6.881, 6.565], [1.642, 7.664, 17.183], [8.307, 0.186, 24.966], [7.979, 8.936, 23.153], [5.264, 2.13, 20.889], [7.97, 5.24, 20.488], [1.042, 8.933, 19.56], [10.748, 0.19, 24.916], [5.45, 8.942, 22.957], [6.002, 1.896, 18.865], [7.117, 3.347, 17.918], [1.616, 3.685, 23.442], [3.056, 3.684, 24.968], [5.497, 7.19, 24.915], [9.453, 5.436, 24.542], [6.757, 3.715, 21.29], [8.307, 3.685, 24.97], [2.73, 1.935, 23.154], [10.35, 2.017, 20.871], [10.036, 1.451, 17.441], [4.497, 0.507, 16.121], [8.058, 8.465, 17.562], [7.506, 0.328, 14.409], [3.057, 0.184, 24.968], [8.248, 4.724, 18.59], [0.72, 1.582, 19.093], [1.473, 0.56, 21.33], [7.979, 1.937, 23.155], [4.201, 5.435, 24.543], [4.202, 8.934, 24.542], [6.866, 3.687, 23.443], [9.572, 4.0, 20.887], [7.822, 0.194, 19.661], [4.784, 0.205, 18.162], [2.729, 8.936, 23.154], [6.698, 0.51, 21.217], [6.681, 6.626, 21.206], [4.029, 0.756, 20.093], [1.367, 3.813, 21.293], [3.908, 6.464, 17.771], [9.439, 0.135, 20.924], [8.698, 1.956, 19.067], [4.085, 3.668, 20.997], [2.152, 0.201, 19.52], [1.616, 0.186, 23.442], [9.453, 1.936, 24.544], [10.748, 3.691, 24.912], [10.702, 1.943, 22.958], [10.644, 3.329, 16.849], [8.308, 7.185, 24.967], [1.617, 7.186, 23.44], [9.452, 8.935, 24.542], [3.057, 7.184, 24.966], [10.701, 8.945, 22.956], [10.7, 5.444, 22.957], [2.494, 7.421, 19.14], [1.26, 7.105, 21.351], [10.042, 1.269, 15.25], [4.913, 5.468, 21.016], [2.729, 5.434, 23.153], [10.127, 8.537, 20.903], [6.866, 7.186, 23.442], [1.186, 0.269, 16.62], [6.866, 0.185, 23.441], [3.46, 9.228, 18.646], [7.979, 5.435, 23.156], [10.748, 7.191, 24.913], [5.8, 4.97, 19.203], [4.202, 1.935, 24.544], [5.452, 1.941, 22.959], [5.497, 3.69, 24.915], [5.498, 0.187, 24.914], [5.45, 5.444, 22.958], [8.434, 1.741, 14.844], [9.54, 7.207, 16.911], [6.58, 7.048, 17.583], [2.404, 4.375, 17.648], [7.263, 9.209, 13.945], [3.351, 8.369, 12.435], [1.576, 4.08, 16.347], [3.754, 6.902, 20.504], [8.557, 8.68, 19.515], [5.871, 4.446, 16.705], [7.31, 8.389, 15.355], [2.323, 0.332, 14.506], [9.459, 6.573, 20.816], [10.897, 8.588, 14.942], [1.055, 5.644, 15.518], [8.97, -0.244, 17.403], [5.445, 5.813, 17.702], [1.108, 5.712, 19.385], [2.624, 2.796, 15.548], [2.883, 1.135, 16.05], [8.334, 2.827, 13.522], [8.042, 2.344, 16.424], [2.973, 1.312, 17.837], [0.526, 7.243, 16.081], [6.31, 1.56, 12.295], [0.528, 5.333, 20.909], [0.651, -0.139, 14.796]]}, "run_times": ["melt and quench of 2 cells with the learned potential PET-MAD, 64 runs (171 atoms): 2,425 to 5,981 s each on 4 vCPUs (AMD EPYC, Intel Xeon).", "r²SCAN relaxation, 128 runs (171 atoms): 120 to 1,253 s each on 16 vCPUs (AMD EPYC, Intel Xeon).", "HSE06 single point, 4 runs (171 atoms): 640 to 1,909 s each on 16 vCPUs (AMD EPYC, Intel Xeon)."]}